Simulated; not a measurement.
{"formula": "Zn2GeSiAs4", "space_group": "I-42m", "property": "effective masses", "method": {"name": "r²SCAN without spin–orbit coupling or phonons, as the bare bands' conductivity masses, averaged over each edge's carriers at 300 K", "program": "The DFT code and BoltzTraP2 26.3.1", "known_error": "Our tests don't cover masses that fail their checks, or that are from a gap under 0.1 eV."}, "notes": ["Carrier masses, by BoltzTraP2 on the DFT code's bands in r²SCAN without spin–orbit coupling, whose gap is 0.06 eV. They are averaged over the carriers in all of a band edge's valleys at 300 K, with one relaxation time. Below, k is in the reciprocal axes of the conventional cell. The figures in these notes are only a guide, and aren't given as values."], "caution": "Some of these results are doubtful; see the notes after them.", "values": {"electron_mass_mₑ": null, "hole_mass_mₑ": null}, "structure": {"cell": {"a": 5.563, "c": 11.353}, "sites": [["Zn", "4d", 0, 0.5, 0.25], ["Ge", "2a", 0, 0, 0], ["Si", "2b", 0, 0, 0.5], ["As", "8i", 0.2434, 0.2434, 0.3743]], "relaxed_in": "r²SCAN", "starting_structure": "a calculated one from the Alexandria database"}, "ground_state": {"method": "r²SCAN", "program": "dft", "energy_above_hull_meV_per_atom": 35, "magnetic_order": "none"}, "notes_on_the_results": {"notes": ["Electrons, whose edge lies at the zone-boundary point k = (0.5, 0.5, 0): 0.15 mₑ in the ab plane and 0.22 along c, with a harmonic mean of 0.17. Their density-of-states mass, with all bands and valleys, is 0.26 mₑ. At the edge's own wavevector, the next band lies 1.49 eV higher. Among the states within 0.1 eV of the edge, that vertical distance falls to about 1.37 eV.", "Holes, whose edge lies at Γ: 0.28 mₑ in the ab plane and 0.37 along c, with a harmonic mean of 0.31. Their density-of-states mass, with all bands and valleys, is 0.83 mₑ. Two bands meet at the edge.", "With a gap under 0.1 eV the masses are unsure, since a slight error in the levels could close it, or change a light mass greatly.", "The remaining notes are on the crystal's structure and ground state.", "In r²SCAN, a gap as narrow as this crystal's is often half the real one, or less."]}, "run_times": {"this_property": ["r²SCAN single point with band energies, 2 runs (8 atoms, 245 k-points): 12 s (bands at 38 k-points) and 29 s (bands at 140 k-points) on 4 vCPUs (AMD EPYC).", "r²SCAN single point with band energies, 4 runs (8 atoms, 245 k-points): from 11 s (bands at 249 k-points) to 20 s (bands at 320 k-points) on 16 vCPUs (AMD EPYC), summing to 59 s.", "BoltzTraP2, band interpolation and Boltzmann transport (8 atoms, 4 bands, 649 irreducible k-points): 21 s on 4 vCPUs (AMD EPYC).", "Together these used 20 vCPU-minutes."]}}